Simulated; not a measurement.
{"formula": "Mg2Ir2Zn", "space_group": "Immm", "property": "relaxed structure and formation energy", "method": {"name": "r²SCAN", "program": "dft", "known_error": "On alloys and other crystals with few anions or none in our tests, it missed measured formation enthalpies by 0.05 eV per atom and volumes by 1.5% on average."}, "notes": ["A learned potential took the relaxation's first steps, and DFT finished it. No distortion of lower symmetry was looked for, except any that an order of spins or orbitals brings, so the crystal may be unstable against one.", "The values with spin–orbit coupling rest on a further run, with no atom moved and the spins started along c. All the others leave it out.", "The hull is built from a list of measured and predicted phases of these elements, in the same method. Most of those were relaxed by a learned potential and then loosely by DFT, which in a few left the potential's cell as it was.", "In our tests the cohesive energies of 22 transition metals missed by 0.4 eV per atom on average, and a compound carries its elements' errors in proportion.", "The states at the Fermi level are averaged over about 0.1 eV.", "The formation energy is relative to hcp Mg, fcc Ir and hcp Zn.", "Our list of phases has no other structure of this formula, so none was compared."], "caution": "Some of these results are doubtful; see the notes after them.", "structure": {"cell": {"a": 4.115, "b": 5.3, "c": 7.748}, "sites": [["Mg", "4i", 0, 0, 0.3036], ["Ir", "4g", 0, 0.2674, 0], ["Zn", "2b", 0, 0.5, 0.5]], "relaxed_in": "r²SCAN", "before_relaxation": {"source": "a calculated one from the Alexandria database", "space_group": "Immm", "cell": {"a": 4.161, "b": 5.365, "c": 7.754}, "sites": [["Mg", "4i", 0, 0, 0.3043], ["Ir", "4g", 0, 0.2684, 0], ["Zn", "2b", 0, 0.5, 0.5]]}}, "values": {"formation_energy_eV_per_atom": -0.316, "energy_above_hull_meV_per_atom": 75, "cohesive_energy_eV_per_atom": 4.14, "band_gap_eV": 0.0, "states_at_fermi_level_per_eV_per_atom": 0.45, "unenhanced_sommerfeld_coefficient_mJ_per_K2_per_mol_of_atoms": 1.05, "density_g_per_cm3": 9.8, "volume_Å3_per_atom": 16.9, "magnetic_order": "antiferromagnetic", "kind_of_order_is_decided_in_this_method": false, "net_moment_μB_per_formula_unit": 0.0, "formation_energy_with_spin_orbit_eV_per_atom": -0.315, "band_gap_with_spin_orbit_eV": 0.0, "states_at_fermi_level_with_spin_orbit_per_eV_per_atom": 0.52, "dimensions_of_bonding": 3, "is_polar": false, "nearest_neighbours_Å": {"Ir–Ir": 2.47, "Ir–Zn": 2.5, "Mg–Ir": 2.75}, "neighbours": {"Mg": "6 Ir (2 at 2.75 and 4 at 2.84 Å), 5 Mg (1 at 3.04 and 4 at 3.46 Å) and 4 Zn (2 at 3.06 and 2 at 3.13 Å)", "Ir": "2 Ir at 2.47 and 2.83 Å, 2 Zn at 2.50 Å and 6 Mg (2 at 2.75 and 4 at 2.84 Å)", "Zn": "4 Ir at 2.50 Å and 8 Mg (4 at 3.06 and 4 at 3.13 Å)"}, "lowest_mixture_of_other_formulas": [{"formula": "MgIrZn", "space_group": "Imma", "share_of_atoms": 0.6, "formation_energy_eV_per_atom": -0.384, "structure_is_by_analogy": true}, {"formula": "MgIr", "space_group": "Cmce", "share_of_atoms": 0.4, "formation_energy_eV_per_atom": -0.401, "structure_is_from": "the Materials Project"}], "energy_above_that_mixture_meV_per_atom": 75}, "notes_on_the_results": {"notes": ["The magnetic order is undecided, since the lowest states are too close to rank with confidence. DFT often gives a metal weak moments that the real one lacks, so this one's may not be real.", "The moments vanish in a run with spin–orbit coupling, so the magnetic order that is given may exist only without it."]}, "run_times": {"relaxation_and_ground_state": ["The learned potential PET-MAD, first guess at the structure, which DFT may not use (5 atoms): 11 s on 4 vCPUs (AMD EPYC).", "r²SCAN single point, 9 runs: from 6 s (5 atoms, 576 k-points, light settings) to 70 s (5 atoms, 1,152 k-points, spin-polarised) on 4 vCPUs (Intel Xeon), summing to 5.3 min.", "r²SCAN single point, 7 runs (10 atoms, spin-polarised): from 11 s to 57 s (both of those: 288 k-points, light settings) on 16 vCPUs (Intel Xeon), summing to 4.1 min.", "r²SCAN relaxation (5 atoms, 576 k-points, spin-polarised, 6 steps): 39 s on 16 vCPUs (Intel Xeon).", "r²SCAN single point with band energies (10 atoms, 576 k-points, bands at 240 k-points, spin-polarised): 85 s on 16 vCPUs (Intel Xeon).", "r²SCAN single point with density of states (10 atoms, 108 k-points, 864-point k-mesh for the density of states, spin-polarised): 13 s on 16 vCPUs (Intel Xeon).", "r²SCAN+SOC single point with density of states (10 atoms, 108 k-points, 864-point k-mesh for the density of states): 2.9 min on 16 vCPUs (Intel Xeon).", "Together these used 2.8 vCPU-hours."]}}